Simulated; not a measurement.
{"formula": "Be2SnSiAs4", "space_group": "I-4", "property": "point defect", "of": {"defect": "Al on Sn's site"}, "method": {"name": "r²SCAN supercell at one k-point, searched from several starting structures in PBEsol, corrected for its size, and set against HSE06's band edges", "program": "VASP 6.6.1, with our DFT code for the band edges and the permittivity, and pydefect 0.10.1 for the correction", "known_error": "Twenty-four acceptors' levels were 0.26 eV from measured ones on average, and mostly too deep; formation energies were 0.5 eV off for Schottky and Frenkel pairs, nearly all in halides, and a like calculation of neutral oxygen vacancies was 0.8 eV off."}, "notes": ["Charges from +1 to −1 were calculated, in a supercell of 48 atoms whose images lie 10.2 Å apart. There, at one mean-value k-point, away from Γ, VASP relaxed eight defect structures with PBEsol, and then, with r²SCAN, the best at each charge that the defect held. A relaxation stops, often at its first step in the second functional, once it is predicted to gain under 4 meV more in the first or 8 meV in the second, and that gain is counted. One that runs out of steps may have up to 50 meV left. The size correction (after Kumagai and Oba) uses a static permittivity of 12.0 to 12.1 by axis.", "Only the nearest neighbours are listed, so longer bonds may be left out.", "The remaining notes are on the crystal's structure and ground state.", "With spin–orbit coupling a gap in r²SCAN is usually too narrow, so it needn't be nearer the real one than the gap without."], "structure": {"cell": {"a": 5.475, "c": 10.974}, "sites": [["Be", "2a", 0, 0, 0], ["Be", "2c", 0, 0.5, 0.25], ["Sn", "2b", 0, 0, 0.5], ["Si", "2d", 0, 0.5, 0.75], ["As", "8g", 0.2164, 0.23, 0.1322]], "relaxed_in": "r²SCAN", "starting_structure": "a calculated one from the Open Quantum Materials Database"}, "values": {"host_band_gap_eV": 1.31, "stable_charges": [0, -1], "transition_levels": [{"charges": "0/-1", "above_valence_band_eV": 0.03, "below_conduction_band_eV": 1.28, "kind": "shallow acceptor"}], "formation_energy_with_fermi_level_at_valence_band_top_eV": {"0": 0.47, "-1": 0.5}, "formation_energy_with_fermi_level_in_mid_gap_eV": -0.15, "growth_for_these_energies": {"favours_the_defect": "most", "chemical_potentials_from_elements_at_0_K_eV": {"Al": -0.94, "Sn": -0.29}, "in_equilibrium_with": ["the phases into which the crystal would decompose, in its place", "solid BeSnAs₂ from the Materials Project", "solid AlAs from the Materials Project", "solid Be₃As₂ from our own calculations", "solid BeAs₂ (structure by analogy)"]}}, "ground_state": {"method": "r²SCAN", "program": "our DFT code", "energy_above_hull_meV_per_atom": 14, "magnetic_order": "none"}, "notes_on_the_results": {"notes": ["Aligned by the mean electrostatic potential, HSE06's valence-band top lies 0.21 eV below r²SCAN's, and its conduction-band bottom 0.15 eV above r²SCAN's, whose gap is 0.95 eV with the supercell's settings. These values leave out spin–orbit coupling, which narrows the ground state's gap by 0.10 eV. Unless it is said below, a deep level stays put while those edges move, so its depth changes by that edge's shift.", "The level (0/−1) is shallow: no deeper state of its hole was found by a search that began in PBEsol, and a hydrogen-like model with a calculated band mass of 0.33 free-electron masses binds it by roughly 0.031 eV.", "At a charge of −1, it has 4 As at 2.45 Å, where Sn had 4 As at 2.59 Å.", "These energies put the crystal 14 meV per atom above its competing phases of other formulas, which is within the functional's error, so it is taken as level with them, which narrows the chemical potentials' range or fixes them.", "With the Fermi level less than 0.81 eV below the conduction-band bottom its energy is below zero, so it would form until it had pushed the Fermi level back.", "The remaining notes are on the crystal's structure and ground state.", "At its size, the gap in r²SCAN is typically 20 to 40% too narrow, by our tests, and can be under half the real one."]}, "run_times": {"this_property": ["Our DFT code, r²SCAN single point (8 atoms, 75 k-points): 7 s on 4 vCPUs (AMD EPYC).", "Our DFT code, HSE06 single point with band energies (8 atoms, 5×5×5 k-mesh, bands at 4 k-points): 92 s on 16 vCPUs (AMD EPYC).", "Our DFT code, r²SCAN single point with band energies (8 atoms, 128 k-points, bands at 4 k-points): 9 s on 4 vCPUs (AMD EPYC).", "Our DFT code, r²SCAN DFPT Γ-point phonons, permittivity and Born charges with their ground state (8 atoms, 128 k-points, 432-point k-mesh for the density and further k-points of its own for the field's response): 82 s on 16 vCPUs (AMD EPYC).", "pydefect, finite-size charge corrections, 7 runs: 2 to 3 s each on 4 vCPUs, summing to 15 s.", "Its runs, timed or not, include those on the perfect crystal, and any on an element, but not those behind its hull of competing phases."]}}